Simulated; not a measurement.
{"formula": "K3Sr2PuO6", "space_group": "C2/m", "property": "band gap", "method": {"name": "HSE06, without phonons or spin–orbit coupling", "program": "dft", "known_error": "We have no test on such magnets, and in our tests on four magnetic dioxides of actinides HSE06 missed the measured gap by 0.3 eV on average."}, "notes": ["Whether the gap is direct is judged in the zone of the magnetic cell, which is twice as large as the crystal's primitive cell and folds its bands.", "Spin–orbit coupling, which is left out, splits a partly filled f shell, and may change this gap markedly.", "The remaining notes are on the crystal's structure and ground state.", "A partly filled 5f shell has several states in r²SCAN, and a calculation can end in one that is up to 0.1 eV per atom above the lowest, with another gap and another ranking of the magnetic orders.", "r²SCAN puts the filled 5f levels of plutonium too high and the empty ones too low, so the real gap may be much wider than r²SCAN's, as it was by 1.5 to 2 eV in our tests of three dioxides.", "r²SCAN can choose the wrong magnetic order, or give one to a crystal that really has none."], "caution": "The crystal's structure or ground state is in some doubt; see the notes after the results.", "values": {"band_gap_eV": 3.16, "gap_type": "indirect, but nearly direct", "least_direct_gap_eV": 3.18, "band_gap_with_spin_orbit_eV": null}, "structure": {"cell": {"a": 6.26, "b": 10.839, "c": 6.522, "beta": 108.83}, "sites": [["K", "2a", 0, 0, 0], ["K", "4g", 0, 0.3337, 0], ["Sr", "4h", 0, 0.1668, 0.5], ["Pu", "2d", 0, 0.5, 0.5], ["O", "4i", 0.2745, 0, 0.6916], ["O", "8j", 0.2102, 0.3546, 0.6938]], "relaxed_in": "r²SCAN", "starting_structure": "a calculated one from the Alexandria database"}, "ground_state": {"method": "r²SCAN", "program": "dft", "energy_above_hull_meV_per_atom": 0, "band_gap_eV": 1.38, "band_gap_with_spin_orbit_eV": 1.33, "magnetic_order": "antiferromagnetic"}, "notes_on_the_results": {"notes": ["HSE06 with spin–orbit coupling isn't set up here for magnets. The change that the coupling makes in r²SCAN would leave a gap of 3.11 eV, but what it does to this partly filled shell there needn't hold in HSE06.", "The remaining notes are on the crystal's structure and ground state.", "The ground state's moments on plutonium are the spins alone, without the orbital moments that spin–orbit coupling brings. The real moments on plutonium, and their order, may be quite different, or they may vanish."]}, "run_times": {"this_property": ["HSE06 single point with band energies, 2 runs (24 atoms, 24 k-points, bands at 4 k-points, spin-polarised): 55 to 66 min each on 16 vCPUs (Intel Xeon).", "PBEsol+U single point, 2 runs (24 atoms, 8 k-points, spin-polarised): 22 s to 3.6 min each on 4 vCPUs (Intel Xeon).", "PBEsol+U search for the lowest filling of the orbitals (24 atoms, 8 k-points, spin-polarised, light settings): 7.0 min on 4 vCPUs (Intel Xeon).", "Together these used 33 vCPU-hours."]}}